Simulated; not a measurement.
{"formula": "Mg3AsP", "space_group": "P2_1/m", "property": "orbital make-up of the electronic states", "method": {"name": "r²SCAN+rVV10, with Löwdin's projections of the states", "program": "our DFT code", "known_error": "In our tests on 61 crystals, our DFT code and VASP agreed within 0.05 eV on a centre and 1 point on a share nine times in ten, but another choice of orbitals often changes a share by 10 to 60% of itself, and typically moves a centre by 0.1 eV, or by 0.3 for an early metal's d and 0.7 for a metal's p."}, "notes": ["Our DFT code projects the states on free atoms' orbitals, made orthogonal by Löwdin's method, and our own script averages over energy, so counts and shares are approximate.", "A shell's centre is the mean energy of the middle 80% of its filled states, over all its element's atoms, and its marks are the means around their 10% and 90% points. Its count includes its share of the bonds, so a formally empty shell has one too.", "Energies are from the valence-band top, and states are counted down to −17 eV. A shell may have gaps between its marks, so its centre is a mean and needn't be a level. Weight in a distant band can pull a mark far out, and the centre too.", "The shares of the highest filled and the lowest empty state are means over any states that are degenerate with them. Those within 0.3 eV can differ, since a flatter band nearby can outweigh that state.", "The remaining notes are on the crystal's structure and ground state.", "The gap in r²SCAN+rVV10 is typically 20 to 30% too narrow, by our tests."], "caution": "Some of these results are doubtful; see the notes after them.", "structure": {"cell": {"a": 6.313, "b": 4.319, "c": 8.962, "beta": 93.84}, "sites": [["Mg", "2e", 0.0168, 0.25, 0.127], ["Mg", "2e", 0.5257, 0.25, 0.1559], ["Mg", "2e", 0.974, 0.25, 0.6229], ["As", "2e", 0.7332, 0.25, 0.8881], ["P", "2e", 0.8164, 0.25, 0.3544]], "relaxed_in": "r²SCAN+rVV10", "starting_structure": "a calculated one from the Alexandria database"}, "values": {"filled_shells": {"As 4s": {"electrons_per_atom": 1.8, "centre_eV": -10.43, "lower_mark_eV": -10.9, "upper_mark_eV": -8.2}, "As 4p": {"electrons_per_atom": 5.0, "centre_eV": -2.29, "lower_mark_eV": -4.0, "upper_mark_eV": -0.7}, "P 3p": {"electrons_per_atom": 5.0, "centre_eV": -1.49, "lower_mark_eV": -3.3, "upper_mark_eV": -0.5}}, "shares_within_0.3_eV_of_the_valence_band_top_percent": {"P 3p": 83, "As 4p": 11, "the rest": 5}, "shares_within_0.3_eV_of_the_conduction_band_bottom_percent": {"As 4p": 2, "As 4s": 2, "P 3p": 1, "the rest": 95}, "shares_of_the_highest_filled_state_percent": {"P 3p": 90, "As 4p": 6, "the rest": 4}, "shares_of_the_lowest_empty_state_percent": {"As 4p": 3, "As 4s": 2, "P 3p": 1, "the rest": 94}}, "ground_state": {"method": "r²SCAN+rVV10", "program": "our DFT code", "energy_above_hull_meV_per_atom": 100, "magnetic_order": "none"}, "notes_on_the_results": {"notes": ["The rest of the states lies in shells that aren't named, such as most elements' outer s, or in no orbital, as between the atoms. At the conduction-band bottom it is so large that the named shells are a poor description. Most metals' empty p shells aren't projected on, so their neighbours' counts and shares take in part of that weight."]}, "run_times": {"this_property": ["Our DFT code, r²SCAN+rVV10 single point with density of states (10 atoms, 72 k-points, 819-point k-mesh for the density of states): 21 s on 16 vCPUs (AMD EPYC)."]}}